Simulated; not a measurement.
{"formula": "BaNiSn", "space_group": "Pnma", "property": "optical response and colour of a metal", "method": {"name": "r²SCAN", "program": "dft", "known_error": "In our tests on 21 metals, its reflectance near 633 nm missed the measured one by 4 percentage points in the median, but by 19 to 28 in copper, TiN and AuAl₂, and in an earlier test by 38 in VN."}, "notes": ["The spectrum is that of independent particles, without local fields or spin–orbit coupling. The free electrons' damping isn't calculated, but taken as 0.1 eV. The transitions between bands are smeared by 0.1 eV, and their lifetimes, which would smooth peaks and dips, are left out.", "A reflectance is a flat surface's at normal incidence, and the colour is that of its mirror reflection in daylight. They and ε are means over polarisations. The film is free-standing and has that mean ε, and the sunlight is AM1.5G. The sphere is far smaller than the wavelength, and a value for a range is a mean over photon energy.", "The lowest plasmon is taken as the first energy at which ε₁ rises through zero with an ε₂ under 2, or under 5 if that zero is sharp. The strongest peak of energy loss can lie far higher. Over 8 eV ε₁ often grazes zero, so the plasmon can be many eV wide, and another zero could have counted. Its energy hasn't been tested against measurement."], "structure": {"cell": {"a": 6.053, "b": 4.431, "c": 12.689}, "sites": [["Ba", "4c", 0.1234, 0.25, 0.1406], ["Ni", "4c", 0.0864, 0.25, 0.4599], ["Sn", "4c", 0.3696, 0.25, 0.8697]], "relaxed_in": "r²SCAN", "starting_structure": "a guess, made by putting other elements into another crystal's structure, and relaxing or resizing it with learned potentials"}, "values": {"unscreened_plasma_energy_of_free_electrons_eV": 2.24, "least_unscreened_plasma_energy_over_polarisations_eV": 1.39, "polarisation_of_plasmon_and_onset": "along b", "lowest_plasmon_eV": 10.65, "interband_onset_eV": null, "reflectance_percent": {"450 nm": 36, "550 nm": 40, "633 nm": 42, "650 nm": 42}, "permittivity_at_633_nm": {"ε1": 1.1, "ε2": 9.8}, "interband_ε2": {"0.5 eV": 57, "0.75 eV": 38, "1 eV": 26, "1.25 eV": 17, "1.5 eV": 13, "2 eV": 10, "3 eV": 7.8, "5 eV": 6.3}, "colour_CIELAB": {"L*": 70, "a*": 1, "b*": 5, "C*": 6}, "sunlight_absorbed_by_an_opaque_piece_percent": 51, "daylight_through_a_10_nm_film_percent": 43, "width_of_hyperbolic_range_eV": 0.0, "absorption_of_a_small_sphere_in_water_um2_per_um3": {"400 to 700 nm": 24, "700 to 1350 nm": 9.1}, "mean_interband_ε2_from_800_to_2500_nm": 28}, "ground_state": {"method": "r²SCAN", "program": "dft", "energy_above_hull_meV_per_atom": 79, "magnetic_order": "none"}, "notes_on_the_results": {"notes": ["The free electrons' plasma energy is 2.24 eV (1.4 along a, 2.7 along b and 2.4 along c). The plasmon is given for light polarised along b, where the crystal conducts best. That polarisation's ε₁ first rises through zero at 0.33 eV, but with an ε₂ of 99 that is too damped to count as a plasmon. The lowest zero that is sharp, or has little loss, is the plasmon at 10.65 eV.", "For light polarised along b, the ε₂ of the transitions between bands is already over 1 at 0.3 eV, the lowest energy that is looked at, so no onset is given. A clear window, in which it stays under 1 just above the plasmon, is looked for only where the plasmon lies under 5 eV.", "At 633 nm, by axis, ε is 2.9 + 10i along a, −3.4 + 8.6i along b and 3.9 + 11i along c. Depending on the polarisation, it reflects 38% along a, 50% along b and 38% along c, a contrast of 12 points.", "The absorption of a small sphere of it in water has no strong, clear peak between 0.5 and 5 eV, but rises to 57 μm² per μm³ by 5 eV. The sphere's plasmon needs ε₁ near −3.5 and a small ε₂.", "From 0.41 eV to 2.67 eV, ε₁ is negative for one polarisation and positive for another, and that is the widest of several such stretches. But to count as hyperbolic it has to be larger in size than ε₂ in both, and no such range is 0.05 eV wide. Within that stretch it comes nearest at 1.96 eV, where ε is 2.9 + 10i along a, −3.4 + 8.6i along b and 3.9 + 11i along c."]}, "run_times": {"this_property": ["r²SCAN single point with independent-particle optics (12 atoms, 180 k-points, 90-point k-mesh for the optics, 218 bands, k·p interpolation between the k-points): 5.0 min on 4 vCPUs (Intel Xeon)."]}}